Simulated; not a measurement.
{"formula": "InF3", "space_group": "R-3c", "property": "relaxed structure and ground state", "method": {"name": "revPBE+D3", "program": "dft", "in_general": "The crystal is relaxed with density functional theory in a plane-wave PAW code, using revPBE+D3, with spin. That is revPBE, a GGA functional, with the D3(BJ) correction for dispersion forces. DFT starts from a learned potential's guess (PET-MAD or PET-OMat) where that lies near the starting structure, and from the starting structure too where the guess goes far. A few collinear magnetic orders are tried wherever a moment survives, and the relaxation keeps the starting symmetry unless such an order lowers it. All this is at 0 K, for perfectly ordered crystals, without zero-point energy, spin–orbit coupling or a Hubbard U."}, "structure": {"cell": {"a": 5.347, "c": 14.809}, "sites": [["In", "6b", 0, 0, 0], ["F", "18e", 0.3616, 0, 0.25]], "relaxed_in": "revPBE+D3", "starting_structure": "a measured one from the Crystallography Open Database", "before_relaxation": {"space_group": "R-3c", "cell": {"a": 5.41, "c": 14.377}, "sites": [["In", "6b", 0, 0, 0], ["F", "18e", 0.3916, 0, 0.25]]}}, "values": {"volume_Å3_per_atom": 15.28, "density_g_per_cm3": 4.67, "formation_energy_eV_per_atom": -2.431, "band_gap_eV": 4.14, "least_direct_gap_eV": 4.18, "magnetic_order": "none"}, "measured": ["Measured at an unlisted temperature: a = 5.410 Å and c = 14.377 Å (Hoppe and Kissel, Journal of Fluorine Chemistry 24, 327, 1984; COD 1535574). The relaxed volume is 0.6% larger. In the measured cell, the relaxed fractional coordinates put every atom within 0.17 Å of its measured place."], "notes_on_the_results": {"notes": ["Relaxed InF₃: space group R-3c, 8 atoms in the primitive cell, 15.28 Å³ per atom, 4.67 g/cm³", "Neighbours: In has 6 F at 2.11 Å [InF₆ octahedron]. F has 2 In at 2.11 Å (139° apart). The shortest In–In distance is 3.95 Å.", "DFT ends in this structure both from the starting structure and from a learned potential's guess.", "Formation energy: −2.431 eV per atom, from fcc In (space group Fm-3m, not its usual form) and F₂ molecules.", "Magnetism: no moments survive from a start with parallel spins.", "Band gap (revPBE+D3): 4.14 eV, indirect, from the zone-boundary point k = (0, 0.5, 1) to Γ. The least direct gap is 4.18 eV, at Γ. Here k is in the reciprocal axes of the conventional cell."]}, "run_times": {"this_calculation": ["revPBE+D3 single point, 3 runs (8 atoms): from 2 s (7×7×7 k-mesh) to 3 s (108 k-points, spin-polarised) on 4 vCPUs (AMD EPYC), summing to 8 s.", "revPBE+D3 relaxation, 2 runs (8 atoms): 6 s (108 k-points, 6 steps) and 6 s (4×4×4 k-mesh, 7 steps) on 4 vCPUs (AMD EPYC).", "revPBE+D3 single point with band energies, 2 runs (8 atoms, 108 k-points): 1 s (bands at 8 k-points) and 5 s (bands at 66 k-points) on 4 vCPUs.", "s-dftd3, D3 dispersion energies at several volumes (8 atoms): 1 s on 4 vCPUs (AMD EPYC).", "Together these used 1.8 vCPU-minutes."]}}